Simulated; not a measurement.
{"formula": "Sb2TeS2", "space_group": "R-3m", "property": "orbital make-up of the electronic states", "method": {"name": "r²SCAN+rVV10, with Löwdin's projections of the states", "program": "our DFT code", "known_error": "In our tests on 61 crystals, our DFT code and VASP agreed within 0.05 eV on a centre and 1 point on a share nine times in ten, but another choice of orbitals often changes a share by 10 to 60% of itself, and typically moves a centre by 0.1 eV, or by 0.3 for an early metal's d and 0.7 for a metal's p."}, "notes": ["Our DFT code projects the states on free atoms' orbitals, made orthogonal by Löwdin's method, and our own script averages over energy, so counts and shares are approximate.", "A shell's centre is the mean energy of the middle 80% of its filled states, over all its element's atoms, and its marks are the means around their 10% and 90% points. Its count includes its share of the bonds, so a formally empty shell has one too.", "Energies are from the valence-band top, and states are counted down to −17 eV. A shell may have gaps between its marks, so its centre is a mean and needn't be a level. Weight in a distant band can pull a mark far out, and the centre too.", "The shares of the highest filled and the lowest empty state are means over any states that are degenerate with them. Those within 0.3 eV can differ, since a flatter band nearby can outweigh that state.", "The rest of the states lies in shells that aren't named, such as most elements' outer s, or in no orbital, as between the atoms.", "These states are calculated without spin–orbit coupling, which would split Sb 5p and Te 5p.", "The remaining notes are on the crystal's structure and ground state.", "Without spin–orbit coupling, a narrow gap in r²SCAN+rVV10 of a compound of Sb, Te, Hg or Tl can be too wide as well as too narrow.", "With spin–orbit coupling a gap in r²SCAN+rVV10 is usually too narrow, so it needn't be nearer the real one than the gap without."], "caution": "The crystal's structure or ground state is in some doubt; see the notes after the results.", "values": {"filled_shells": {"Sb 5s": {"electrons_per_atom": 1.9, "centre_eV": -8.45, "lower_mark_eV": -13.0, "upper_mark_eV": -0.9}, "Sb 5p": {"electrons_per_atom": 2.5, "centre_eV": null, "lower_mark_eV": null, "upper_mark_eV": -2.0}, "Te 5s": {"electrons_per_atom": 1.8, "centre_eV": -10.9, "lower_mark_eV": -12.1, "upper_mark_eV": -6.6}, "Te 5p": {"electrons_per_atom": 4.4, "centre_eV": -2.37, "lower_mark_eV": -6.4, "upper_mark_eV": -0.5}, "S 3p": {"electrons_per_atom": 4.5, "centre_eV": -2.92, "lower_mark_eV": -6.0, "upper_mark_eV": -0.6}}, "shares_within_0.3_eV_of_the_valence_band_top_percent": {"S 3p": 55, "Te 5p": 20, "Sb 5s": 18, "Sb 5p": 4, "the rest": 3}, "shares_within_0.3_eV_of_the_conduction_band_bottom_percent": {"Sb 5p": 70, "S 3p": 11, "Te 5s": 4, "Te 5p": 2, "Sb 5s": 1, "the rest": 12}, "shares_of_the_highest_filled_state_percent": {"S 3p": 59, "Sb 5s": 19, "Te 5p": 18, "Sb 5p": 1, "the rest": 3}, "shares_of_the_lowest_empty_state_percent": {"Sb 5p": 80, "S 3p": 3, "Te 5s": 2, "the rest": 14}}, "structure": {"cell": {"a": 4.026, "c": 28.829}, "sites": [["Sb", "6c", 0, 0, 0.4063], ["Te", "3a", 0, 0, 0], ["S", "6c", 0, 0, 0.2137]], "relaxed_in": "r²SCAN+rVV10", "starting_structure": "a calculated one from the Alexandria database"}, "ground_state": {"method": "r²SCAN+rVV10", "program": "our DFT code", "energy_above_hull_meV_per_atom": 109, "magnetic_order": "none"}, "notes_on_the_results": {"notes": ["Part of Sb 5p lies far down, among the s bands, which pull its lower mark down to −11.4 eV, and can pull its centre too, which comes out at −4.47 eV, so neither is given as a value.", "The remaining notes are on the crystal's structure and ground state.", "Another structure of this formula, one built by analogy with a form of Sb₂TeSe₂, in space group R3m, lies 65 meV per atom below the crystal."]}, "run_times": {"this_property": ["Our DFT code, r²SCAN+rVV10 single point with density of states (5 atoms, 7×7×7 k-mesh, 16×16×16 k-mesh for the density of states): 14 s on 16 vCPUs (AMD EPYC)."]}}